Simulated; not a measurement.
{"formula": "AcPuN2I", "space_group": "P2_1/m", "property": "altermagnetism and spin splitting", "method": {"name": "r²SCAN+rVV10", "program": "dft", "known_error": "Its classing of a given order agreed with a second analysis for all 137 antiferromagnets in our tests, so it is as sure as the calculated order and structure."}, "notes": ["The values leave out spin–orbit coupling.", "The remaining notes are on the crystal's structure and ground state.", "A partly filled 5f shell has several states in r²SCAN, and a calculation can end in one that is up to 0.1 eV per atom above the lowest, with another gap and another ranking of the magnetic orders.", "The moments on plutonium are the spins alone, without the orbital moment, which opposes the spin and is usually as large or larger. The real moments on plutonium, and their order, may be quite different, or they may vanish.", "r²SCAN puts the filled 5f levels of plutonium too high and the empty ones too low, so the real gap may be much wider than r²SCAN's, as it was by 1.5 to 2 eV in our tests of three dioxides.", "r²SCAN+rVV10 can choose the wrong magnetic order, or give one to a crystal that really has none."], "caution": "The crystal's structure or ground state is in some doubt; see the notes after the results.", "values": {"is_altermagnet": false, "largest_spin_moment_within_a_sphere_μB": 3.54}, "structure": {"cell": {"a": 7.577, "b": 4.256, "c": 8.142, "beta": 106.81}, "sites": [["Ac", "2e", 0.1695, 0.25, 0.4221], ["Pu", "2e", 0.1333, 0.25, 0.9127], ["N", "2e", 0.9762, 0.25, 0.1008], ["N", "2e", 0.9974, 0.25, 0.6431], ["I", "2e", 0.5416, 0.25, 0.2364]], "relaxed_in": "r²SCAN+rVV10", "starting_structure": "a calculated one from the Alexandria database"}, "ground_state": {"method": "r²SCAN+rVV10", "program": "dft", "energy_above_hull_meV_per_atom": 1, "magnetic_order": "antiferromagnetic"}, "notes_on_the_results": {"notes": ["In the calculated order, spins are opposed in 1/4 of the Pu–Pu pairs at 3.51 Å and in half at 4.26 Å. The real crystal's pattern can be another.", "It isn't an altermagnet, since a translation takes one spin's atoms to the other's, which makes the two spins' bands the same at every k-point. None of the orders that were searched is one.", "The remaining notes are on the crystal's structure and ground state.", "In its magnetic order, a distortion strains the crystal by up to 0.5% and shifts atoms by up to 0.03 Å, which is averaged out in the structure that is given.", "The ground state's band edges weren't searched for again with spin–orbit coupling, so its gap with that may be too wide."]}}